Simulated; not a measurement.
{"formula": "Ca2GeSiN4", "space_group": "I-4", "property": "effective masses", "method": {"name": "r²SCAN without spin–orbit coupling or phonons, as the bare bands' conductivity masses, averaged over each edge's carriers at 300 K", "program": "The DFT code and BoltzTraP2 26.3.1", "known_error": "In our tests against HSE06 with spin–orbit coupling, r²SCAN's mean masses were 8% off for the electrons of 12 semiconductors and 13% off for the holes of nine, which were mostly too light."}, "notes": ["A carrier's mass is the harmonic mean over directions.", "The distance to the next band is the least at one k-point, among the states within 0.1 eV of the edge.", "The remaining notes are on the crystal's structure and ground state.", "The gap in r²SCAN is typically 20 to 30% too narrow, by our tests."], "caution": "The crystal's structure or ground state is in some doubt; see the notes after the results.", "values": {"electron_mass_mₑ": 0.39, "electron_masses_by_direction_mₑ": {"in the ab plane": 0.4, "along c": 0.37}, "electron_density_of_states_mass_mₑ": 0.38, "effective_density_of_conduction_states_at_300_K_per_cm3": 5.8e+18, "conduction_bottom_at": "Γ", "distance_to_the_next_conduction_band_eV": 0.37, "hole_mass_mₑ": 1.9, "hole_masses_by_direction_mₑ": {"in the ab plane": 2.4, "along c": 1.3}, "hole_density_of_states_mass_mₑ": 3.4, "effective_density_of_valence_states_at_300_K_per_cm3": 1.6e+20, "valence_top_at": "Γ", "distance_to_the_next_valence_band_eV": 0.0}, "structure": {"cell": {"a": 5.327, "c": 7.068}, "sites": [["Ca", "2a", 0, 0, 0], ["Ca", "2c", 0, 0.5, 0.25], ["Ge", "2b", 0, 0, 0.5], ["Si", "2d", 0, 0.5, 0.75], ["N", "8g", 0.1591, 0.2599, 0.6295]], "relaxed_in": "r²SCAN", "starting_structure": "a calculated one from the Open Quantum Materials Database"}, "ground_state": {"method": "r²SCAN", "program": "dft", "energy_above_hull_meV_per_atom": 16, "magnetic_order": "none"}, "notes_on_the_results": {"notes": ["The remaining notes are on the crystal's structure and ground state.", "The crystal lies 16 meV per atom above another structure of this formula, one from our own calculations in space group Pc."]}, "run_times": {"this_property": ["r²SCAN single point with band energies, 2 runs (8 atoms, 108 k-points): 10 s (bands at 78 k-points) and 25 s (bands at 263 k-points) on 4 vCPUs (AMD EPYC).", "r²SCAN single point with band energies, 3 runs (8 atoms, 108 k-points): from 7 s to 10 s (both of those: bands at 320 k-points) on 16 vCPUs (AMD EPYC), summing to 27 s.", "BoltzTraP2, band interpolation and Boltzmann transport (8 atoms, 5 bands, 605 irreducible k-points): 12 s on 4 vCPUs (AMD EPYC).", "Together these used 10 vCPU-minutes."]}}